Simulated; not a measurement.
{"formula": "LiNbO2", "space_group": "R3m", "property": "point defect", "of": {"defect": "N on O's site", "site": ["O", "3a", 0, 0, 0.5889]}, "method": {"name": "HSE06 supercell at one k-point, with the atoms held where r²SCAN left them after a search in PBEsol, and corrected for its size", "program": "VASP 6.6.1, with our DFT code for the band gap and the permittivities, and pydefect 0.10.1 for the correction"}, "notes": ["Charges from +1 to −1 were calculated, in a supercell of 80 atoms whose images lie 9.9 Å apart. There, at one mean-value k-point, away from Γ, VASP relaxed nine defect structures with PBEsol, and then, with r²SCAN, the best at each charge that the defect held. A relaxation stops, often at its first step in the second functional, once it is predicted to gain under 4 meV more in the first or 8 meV in the second, and that gain is counted. One that runs out of steps may have up to 50 meV left. The size correction (after Kumagai and Oba) uses a static permittivity of 8.3 to 18.1 by axis. Of two sites it is on the one that is lowest at a charge of −1, by 0.07 eV in PBEsol. Its other charges were started only there, and on another site its levels may differ.", "Only the nearest neighbours are listed, so longer bonds may be left out.", "A shallow level's depth isn't the hybrid's own, since the model takes its mass and permittivity from the study in r²SCAN. In such a compound of Nb, HSE06's gap may be too wide as well as too narrow, and the levels' depths err with it.", "The remaining notes are on the crystal's structure and ground state.", "The gap in r²SCAN is typically 20 to 30% too narrow, by our tests."], "caution": "Some of these results are doubtful; see the notes after them.", "values": {"host_band_gap_eV": 2.45, "stable_charges": [0, -1], "transition_levels": [{"charges": "0/-1", "above_valence_band_eV": 0.05, "below_conduction_band_eV": 2.4, "kind": "shallow acceptor"}]}, "structure": {"cell": {"a": 2.896, "c": 15.904}, "sites": [["Li", "3a", 0, 0, 0], ["Nb", "3a", 0, 0, 0.1717], ["O", "3a", 0, 0, 0.4216], ["O", "3a", 0, 0, 0.5889]], "relaxed_in": "r²SCAN", "starting_structure": "a calculated one from the Alexandria database"}, "ground_state": {"method": "r²SCAN", "program": "our DFT code", "energy_above_hull_meV_per_atom": 26, "magnetic_order": "none"}, "notes_on_the_results": {"notes": ["VASP then ran HSE06 on two of the defect's structures and on the perfect cell, with the atoms held. Those are the states that were stable in r²SCAN or might become so, and the hybrid hasn't tested any other charge. The valence-band top is the perfect cell's highest level, moved by r²SCAN's step from its k-point to the true top, and the gap of 2.4 eV is HSE06's by our DFT code.", "As the Fermi level rises through the gap, the defect's charge goes from 0 to −1. (0/−1) is shallow: no deeper state of its hole was found, and a hydrogen-like model with a calculated band mass of 0.68 free-electron masses binds it by roughly 0.047 eV. No positive state was found to be stable in the gap.", "Counting from the valence-band top, the study from r²SCAN's energies, in the same gap, has (0/−1) shallow, about 0.047 eV from the valence-band top by a hydrogen-like model.", "At a charge of −1, it has 3 Li at 2.05 Å and 3 Nb at 2.10 Å, where O had 3 Li at 2.08 Å and 3 Nb at 2.14 Å.", "At a charge of 0, HSE06 leaves a force of 0.7 eV/Å, net of any in the perfect cell, on an atom of a localised state that misses being stable by 0.06 eV, so that state might gain up to some tenths of an eV by relaxing.", "The remaining notes are on the crystal's structure and ground state.", "The crystal lies 26 meV per atom above another structure of this formula, a measured one (COD 1008671) in space group P6_3/mmc."], "on_the_method": {"known_error": "Only two deep acceptors' levels were checked, which were 0.06 and 0.13 eV deeper than measured."}}, "run_times": {"this_property": ["Our DFT code, r²SCAN single point (4 atoms, 256 k-points): 6 s on 4 vCPUs (AMD EPYC).", "Our DFT code, HSE06 single point with band energies (4 atoms, 256 k-points, bands at 2 k-points): 16 s on 16 vCPUs (AMD EPYC).", "Our DFT code, r²SCAN single point with band energies (4 atoms, 500 k-points, bands at 4 k-points): 5 s on 4 vCPUs (AMD EPYC).", "Our DFT code, r²SCAN DFPT Γ-point phonons, permittivity and Born charges with their ground state (4 atoms, 400 k-points, further k-points of its own for the field's response): 21 s on 4 vCPUs (AMD EPYC).", "pydefect, finite-size charge corrections, 9 runs: 2 to 4 s each on 4 vCPUs (AMD EPYC), summing to 21 s.", "Its runs, timed or not, include those on the perfect crystal, and the semilocal search for the defect's structures."]}}